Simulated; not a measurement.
{"formula": "CsAgCuCl4", "space_group": "P2_1/m", "property": "orbital make-up of the electronic states", "method": {"name": "r²SCAN+U+rVV10 (U = 3 eV on Cu), with Löwdin's projections of the states", "program": "our DFT code", "known_error": "In our tests on eleven compounds of Cr to Ni, VASP's U, which acts on other orbitals than our DFT code's, gave the d states 1 to 9 points more of the valence edge, in one made the lowest empty state another band's, and moved the d states' centre up by up to 0.4 eV and the anion's p down by up to 0.6 in the five where those were compared, while another choice of orbitals often changes a share by 10 to 60% of itself."}, "notes": ["Our DFT code projects the states on free atoms' orbitals, made orthogonal by Löwdin's method, and our own script averages over energy, so counts and shares are approximate.", "A shell's centre is the mean energy of the middle 80% of its filled states, over all its element's atoms, and its marks are the means around their 10% and 90% points. Its count includes its share of the bonds, so a formally empty shell has one too.", "Energies are from the valence-band top, and states are counted down to −12 eV, or −17 for Cs 5p and Cl 3p. A shell may have gaps between its marks, so its centre is a mean and needn't be a level. Weight in a distant band can pull a mark far out, and the centre too.", "The U lowers the filled states of the shell that it acts on and raises the empty ones, so these figures depend on its size.", "The shares of the highest filled and the lowest empty state are means over any states that are degenerate with them. Those within 0.3 eV can differ, since a flatter band nearby can outweigh that state.", "The rest of the states lies in shells that aren't named, such as most elements' outer s, or in no orbital, as between the atoms. Most metals' empty p shells aren't projected on, so their neighbours' counts and shares take in part of that weight.", "The empty d shell of Cs isn't projected on, so the other atoms' shares take in part of that weight.", "These states are calculated without spin–orbit coupling, which would split Cs 5p.", "The remaining notes are on the crystal's structure and ground state.", "In our tests on five chlorides and bromides, the gap in r²SCAN with a U was up to 1.5 eV too narrow.", "r²SCAN+U+rVV10 can choose the wrong magnetic order, or give one to a crystal that really has none.", "Where Cu is beyond divalent, the gap and the moments can be false: r²SCAN with a U gave both to LaCuO₃, whose films are paramagnetic metals (Wang et al., arXiv:2504.07369, 2025)."], "caution": "The crystal's structure or ground state is in some doubt; see the notes after the results.", "values": {"filled_shells": {"Cs 5p": {"electrons_per_atom": 6.0, "centre_eV": -6.88, "lower_mark_eV": -7.0, "upper_mark_eV": -6.4}, "Ag 4d": {"electrons_per_atom": 9.8, "centre_eV": -2.2, "lower_mark_eV": -3.7, "upper_mark_eV": -0.6}, "Cu 3d": {"electrons_per_atom": 9.4, "centre_eV": -3.67, "lower_mark_eV": -5.0, "upper_mark_eV": -1.4}, "Cl 3p": {"electrons_per_atom": 5.6, "centre_eV": -2.33, "lower_mark_eV": -4.4, "upper_mark_eV": -0.7}}, "shares_within_0.3_eV_of_the_valence_band_top_percent": {"Cl 3p": 61, "Ag 4d": 33, "Cu 3d": 5, "the rest": 1}, "shares_within_0.3_eV_of_the_conduction_band_bottom_percent": {"Cu 3d": 49, "Cl 3p": 38, "Ag 4d": 10, "the rest": 3}, "shares_of_the_highest_filled_state_percent": {"Cl 3p": 64, "Ag 4d": 30, "Cu 3d": 6, "the rest": 1}, "shares_of_the_lowest_empty_state_percent": {"Cu 3d": 51, "Cl 3p": 36, "Ag 4d": 10, "the rest": 3}}, "structure": {"cell": {"a": 5.956, "b": 7.157, "c": 9.11, "beta": 108.01}, "sites": [["Cs", "2e", 0.2261, 0.25, 0.4114], ["Ag", "2e", 0.6122, 0.25, 0.9829], ["Cu", "2e", 0.1518, 0.25, 0.8165], ["Cl", "2e", 0.0505, 0.25, 0.0312], ["Cl", "2e", 0.8224, 0.25, 0.6232], ["Cl", "4f", 0.3725, -0.0044, 0.78]], "relaxed_in": "r²SCAN+U+rVV10 (U = 3 eV on Cu)", "starting_structure": "a calculated one from the Alexandria database"}, "ground_state": {"method": "r²SCAN+U+rVV10", "program": "our DFT code", "energy_above_hull_meV_per_atom": 71, "magnetic_order": "antiferromagnetic", "kind_of_order_is_decided_in_this_method": false}, "notes_on_the_results": {"notes": ["The highest energy at which Cs 5p holds most of the states is −6.70 eV, and the next band begins 1.20 eV above that.", "The remaining notes are on the crystal's structure and ground state.", "Started from a learned potential's guess instead, DFT relaxes the crystal into another form, with space group P2_1/m and 27.10 Å³ per atom, which is 5 meV per atom lower.", "The magnetic order is undecided, since the lowest states are too close to rank with confidence.", "The gap depends on the order: in r²SCAN+U+rVV10 and on the same k-points, another state, with a net moment of 1.0 μB per formula unit, has a gap that is 0.21 eV narrower.", "The electrons with a U may settle in several states, and this is the lowest that a search found in this cell."]}, "run_times": {"this_property": ["Our DFT code, r²SCAN+U+rVV10 single point with density of states (14 atoms, 80 k-points, 560-point k-mesh for the density of states, spin-polarised): 3.4 min on 16 vCPUs (Intel Xeon)."]}}